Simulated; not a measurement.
{"series": "Knocking atoms off Si₀.₅Ge₀.₅(100)-(2×1), with one H on each dimer atom, then modified (added O: 24 in the cell, or 19.6 per nm²), along the normal", "what_changes": "the kicked atoms", "about": "These values are gathered from the members' own records, and the series may have further members that aren't given here. A pair of members is compared in the methods that have both. The methods disagree on it if two put it in opposite orders, each by more than any stated margin, and it's otherwise too close to tell if one is within that margin. Signs are counted likewise. A percentage is null where the mean size is within the margin. Agreement between methods doesn't show that they're right.", "quantities": [{"quantity": "the least kick that takes it off, in eV", "methods_and_checks": ["Molecular dynamics in r²SCAN in VASP, on few k-points, with each threshold found to within 3%. Where surfaces are compared, each has one site, chosen for its few bonds to the host, and beside a foreign atom if any is. It needn't be the easiest site. A group's atoms all get the same velocity, and the threshold for a recoil of just one of them could be quite different. A sample was searched again in other functionals. Three thresholds in r²SCAN were checked against electron-beam damage. A threshold's largest part is the energy to free an atom, which was checked by 24 elements' cohesive energies, without zero-point or spin–orbit terms. In r²SCAN those are a mean of 0.36 eV (6%) off, and the differences between elements 0.51 eV (25%), of which 94% have the right sign. The three thresholds meet the marks that were set beforehand, and those differences miss theirs, of 20%. Neither check has a surface of this sort, so it's unchecked."], "members": [{"member": "GeH from atom 48, with 3 bonds to O", "note": "The search was stopped unfinished, for want of computing time. A kick of 20.59 eV didn't take the Ge off. A weaker kick tears the group apart, so this doesn't show how strongly its leading atom is held. Its own record lists doubts."}, {"member": "GeH from atom 67, with 3 bonds to Ge and O", "note": "It probably has to squeeze past another atom.", "r²SCAN": 15.1}, {"member": "GeHO₂ from atom 48, with 3 bonds to O and Si", "note": "The search was stopped unfinished, for want of computing time. A kick of 30.84 eV took the Ge off, as GeHO₂. One of 24.67 eV didn't."}, {"member": "GeO from atom 91, with 4 bonds to Ge, O and Si", "note": "The search was stopped unfinished, for want of computing time. A kick of 11.95 eV didn't take the Ge off. It probably has to squeeze past another atom."}, {"member": "H from atom 77, with 1 bond to O", "r²SCAN": 5.52}, {"member": "OH from atom 76, with 1 bond to Si", "r²SCAN": 7.06}, {"member": "Si(OH) from atom 65, with 3 bonds to O", "note": "SiO(OH) leaves. Its own record lists doubts.", "r²SCAN": 17.2}, {"member": "SiO from atom 63, with 4 bonds to Ge, O and Si", "note": "Its own record lists doubts.", "r²SCAN": 15.9}, {"member": "SiO₃(OH) from atom 65, with 3 bonds to Ge and Si", "note": "SiO₂(OH) leaves. Its own record lists doubts.", "r²SCAN": 23.4}]}, {"quantity": "the frozen removal energy, in eV", "methods_and_checks": ["In VASP, on few k-points. The energy to take the kicked atoms far away with every atom frozen, theirs and the slab's, as single points on the r²SCAN structure. The slab and the free atoms are each neutral, and each the lowest that a few starting spins led to. The other methods start from r²SCAN's electronic states, and only rVV10 has long-range dispersion. Nothing relaxes, so it's more than a desorption energy. It can't be measured."], "members": [{"member": "GeH from atom 48, with 3 bonds to O", "note": "Its own record lists doubts.", "r²SCAN": 11.55, "r²SCAN+rVV10": 11.73, "PBEsol": 11.35, "RPBE": 9.87, "HSE06": 11.8}, {"member": "GeH from atom 67, with 3 bonds to Ge and O", "r²SCAN": 9.41, "r²SCAN+rVV10": 9.61, "PBEsol": 9.3, "RPBE": 7.94, "HSE06": 9.56}, {"member": "GeHO₂ from atom 48, with 3 bonds to O and Si", "r²SCAN": 13.88, "r²SCAN+rVV10": 14.15, "PBEsol": 13.25, "RPBE": 11.72, "HSE06": 14.18}, {"member": "GeO from atom 91, with 4 bonds to Ge, O and Si", "r²SCAN": 6.61, "r²SCAN+rVV10": 6.9, "PBEsol": 6.58, "RPBE": 5.01, "HSE06": 6.59}, {"member": "H from atom 77, with 1 bond to O", "r²SCAN": 5.2, "r²SCAN+rVV10": 5.23, "PBEsol": 5.18, "RPBE": 4.83, "HSE06": 5.39}, {"member": "OH from atom 76, with 1 bond to Si", "r²SCAN": 5.87, "r²SCAN+rVV10": 5.94, "PBEsol": 6.14, "RPBE": 5.47, "HSE06": 5.82}, {"member": "Si(OH) from atom 65, with 3 bonds to O", "note": "Its own record lists doubts.", "r²SCAN": 14.49, "r²SCAN+rVV10": 14.7, "PBEsol": 14.07, "RPBE": 12.64, "HSE06": 14.8}, {"member": "SiO from atom 63, with 4 bonds to Ge, O and Si", "note": "Its own record lists doubts.", "r²SCAN": 12.12, "r²SCAN+rVV10": 12.37, "PBEsol": 11.38, "RPBE": 9.81, "HSE06": 12.54}, {"member": "SiO₃(OH) from atom 65, with 3 bonds to Ge and Si", "note": "Its own record lists doubts.", "r²SCAN": 14.32, "r²SCAN+rVV10": 14.7, "PBEsol": 14.1, "RPBE": 12.32, "HSE06": 14.3}], "agreement": {"margin": 0.1, "all methods": {"on_each_member's_sign": {"agree": 9, "disagree": 0}, "on_each_pair's_order": {"agree": 33, "disagree": 1, "too_close_to_tell": 2}}, "r²SCAN+rVV10 against r²SCAN": {"on_each_member's_sign": {"agree": 9, "disagree": 0}, "on_each_pair's_order": {"agree": 35, "disagree": 0, "too_close_to_tell": 1}, "mean_difference": 0.209, "mean_absolute_difference_as_percent_of_the_mean_size": 2.0, "mean_absolute_difference_in_changes_between_members_as_percent_of_their_mean_size": 2.9}, "PBEsol against r²SCAN": {"on_each_member's_sign": {"agree": 9, "disagree": 0}, "on_each_pair's_order": {"agree": 34, "disagree": 0, "too_close_to_tell": 2}, "mean_difference": -0.233, "mean_absolute_difference_as_percent_of_the_mean_size": 2.8, "mean_absolute_difference_in_changes_between_members_as_percent_of_their_mean_size": 8.5}, "RPBE against r²SCAN": {"on_each_member's_sign": {"agree": 9, "disagree": 0}, "on_each_pair's_order": {"agree": 34, "disagree": 1, "too_close_to_tell": 1}, "mean_difference": -1.54, "mean_absolute_difference_as_percent_of_the_mean_size": 14.8, "mean_absolute_difference_in_changes_between_members_as_percent_of_their_mean_size": 18.0}, "HSE06 against r²SCAN": {"on_each_member's_sign": {"agree": 9, "disagree": 0}, "on_each_pair's_order": {"agree": 36, "disagree": 0}, "mean_difference": 0.17, "mean_absolute_difference_as_percent_of_the_mean_size": 1.8, "mean_absolute_difference_in_changes_between_members_as_percent_of_their_mean_size": 4.5}}}]}